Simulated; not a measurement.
{"formula": "Fr2FeCl6", "space_group": "Fm-3m", "property": "relaxed structure and formation energy", "method": {"name": "r²SCAN+U+rVV10 (U = 2.5 eV on Fe)", "program": "dft", "known_error": "On oxides and halides with a U in our tests, it missed measured formation enthalpies by 0.03 eV per atom and volumes by 2% on average."}, "notes": ["DFT took every step of the relaxation. No distortion of lower symmetry was looked for, except any that an order of spins or orbitals brings, so the crystal may be unstable against one.", "The values with spin–orbit coupling rest on a further run, with no atom moved and the spins started along c. All the others leave it out.", "The hull is built from a list of measured and predicted phases of these elements, in the same method. Most of those were relaxed by a learned potential and then loosely by DFT, which in a few left the potential's cell as it was.", "The energies of the metals with a U, and of O₂, F₂ and Cl₂, each have a shift that is fitted to measured formation enthalpies.", "The states at the Fermi level are averaged over about 0.1 eV.", "The formation energy is relative to bcc Fr (a calculated form, as the solid has never been made), Fe's fitted energy and Cl₂'s fitted energy.", "Our list of phases has no other structure of this formula, so none was compared.", "Nearly all the compounds of Fr from which the hull is built are copies of like elements' compounds, so a missing competing phase is likelier than usual.", "Francium has no stable isotope, so this crystal is radioactive.", "r²SCAN+U+rVV10 can choose the wrong magnetic order, or give one to a crystal that really has none."], "caution": "Some of these results are doubtful; see the notes after them.", "structure": {"cell": {"a": 10.235}, "sites": [["Fr", "8c", 0.25, 0.25, 0.25], ["Fe", "4a", 0, 0, 0], ["Cl", "24e", 0.2294, 0, 0]], "relaxed_in": "r²SCAN+U+rVV10 (U = 2.5 eV on Fe)", "before_relaxation": {"source": "a guess, made by putting other elements into another crystal's structure, with its cell estimated from like compounds, by learned potentials and a fit to DFT's volumes", "space_group": "Fm-3m", "cell": {"a": 10.389}, "sites": [["Fr", "8c", 0.25, 0.25, 0.25], ["Fe", "4a", 0, 0, 0], ["Cl", "24e", 0.2212, 0, 0]]}}, "values": {"formation_energy_eV_per_atom": -1.492, "energy_above_hull_meV_per_atom": 73, "band_gap_eV": 0.0, "states_at_fermi_level_per_eV_per_atom": 0.58, "unenhanced_sommerfeld_coefficient_mJ_per_K2_per_mol_of_atoms": 1.37, "density_g_per_cm3": 4.43, "volume_Å3_per_atom": 29.78, "magnetic_order": "ferromagnetic", "kind_of_order_is_decided_in_this_method": true, "net_moment_μB_per_formula_unit": 4.0, "formation_energy_with_spin_orbit_eV_per_atom": -1.492, "band_gap_with_spin_orbit_eV": 0.0, "states_at_fermi_level_with_spin_orbit_per_eV_per_atom": 0.59, "dimensions_of_bonding": 3, "is_polar": false, "nearest_neighbours_Å": {"Fe–Cl": 2.35, "Fr–Cl": 3.62}, "neighbours": {"Fr": "12 Cl at 3.62 Å [FrCl₁₂ cuboctahedron]", "Fe": "6 Cl at 2.35 Å [FeCl₆ octahedron]", "Cl": "1 Fe at 2.35 Å and 4 Fr at 3.62 Å"}, "lowest_mixture_of_other_formulas": [{"formula": "Fr3Fe2Cl9", "space_group": "P6_3/mmc", "share_of_atoms": 0.778, "formation_energy_eV_per_atom": -1.666, "structure_is_by_analogy": true}, {"formula": "FrCl3", "space_group": "Pnma", "share_of_atoms": 0.222, "formation_energy_eV_per_atom": -1.21, "structure_is_by_analogy": true}], "energy_above_that_mixture_meV_per_atom": 73}, "notes_on_the_results": {"notes": ["The relaxed crystal is itself among the listed phases, one built by analogy with a form of Cs₂MnCl₆.", "The Fe ions lie on a symmetry axis and, by a rough count from the net moment, may have their d level partly filled. Uniform strains that split it led to no clearly lower state, but no run started from a Jahn–Teller distortion that alternates from ion to ion. So r²SCAN+U+rVV10 could have missed a gap that needs such a distortion, or an order of the orbitals or charges.", "Occupations of the d shells' natural orbitals, out of 1 for each spin, with U = 2.5 eV on Fe: Fe, majority 1.00 × 3, 0.94 × 2 and minority 0.38 × 2, 0.10 × 3.", "The electrons with a U may settle in several states, and this is the lowest that a search found in this cell.", "The crystal comes out as a metal with its U, which suits insulators: a U favours moments, and an order of charges or orbitals that would open a gap can be missed."]}, "run_times": {"relaxation_and_ground_state": ["r²SCAN+U+rVV10 single point, 22 runs: from 11 s (9 atoms, 3×3×3 k-mesh, spin-polarised, light settings) to 68 s (18 atoms, 32 k-points, spin-polarised, light settings) on 4 vCPUs (Intel Xeon), summing to 14 min.", "r²SCAN+U+rVV10 single point, 4 runs (spin-polarised): from 18 s (36 atoms, 16 k-points, light settings) to 3.8 min (36 atoms, 128 k-points) on 16 vCPUs, summing to 5.4 min.", "r²SCAN+U+rVV10 search for the lowest filling of the orbitals, 2 runs (9 atoms, 2×2×2 k-mesh, spin-polarised, light settings): 15 s to 1.9 min each on 4 vCPUs (Intel Xeon).", "r²SCAN+U+rVV10 relaxation, 3 runs (spin-polarised): from 68 s (9 atoms, 5×5×5 k-mesh, 5 steps) to 10 min (36 atoms, 128 k-points, 4 steps) on 16 vCPUs, summing to 13 min.", "r²SCAN+U+rVV10 single point with band energies, 2 runs (9 atoms, 8×8×8 k-mesh, spin-polarised): 23 s (bands at 12 k-points) and 58 s (bands at 47 k-points) on 16 vCPUs (Intel Xeon).", "r²SCAN+U+rVV10 single point with density of states (9 atoms, 4×4×4 k-mesh, 8×8×8 k-mesh for the density of states, spin-polarised): 25 s on 16 vCPUs (Intel Xeon).", "r²SCAN+U+rVV10+SOC single point with density of states (9 atoms, 4×4×4 k-mesh, 8×8×8 k-mesh for the density of states): 4.0 min on 16 vCPUs (Intel Xeon).", "Together these used 7.4 vCPU-hours."]}}